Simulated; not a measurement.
{"material": "amorphous SiO₂/largely crystalline HfO₂ with an oxide layer of 75% P and 25% Sr", "family": "dipole layers between amorphous silica and largely crystalline hafnia", "design": {"dopant": "Sr", "codopant": "P", "share": 75}, "added_cations_1e14_per_cm2": {"P": 5.44, "Sr": 1.81}, "method": "Learned potentials made this structure. NEP89 quenched the two films, and PET-MAD relaxed them, and then, with every mass set to 25 u, melted the middle of the stack at 5000 K, held it at 3200 K for 4.5 ps, cooled it to 1400 K in 9 ps and then to 100 K, and relaxed it. r²SCAN at 500 eV (PAW, Γ point, dipole correction) then relaxed it for up to 12 steps, towards 0.12 eV/Å. Atoms tagged 0 stayed where the potentials put them, and those tagged 2 moved as one body. The undoped stacks' and crystalline oxides' values were calculated beforehand in the DFT code, with the same PAW files. A threshold shift is the vacuum step of a blank, which is the same stack with a layer of HfO₂, less this stack's. In trials with P alone, no chain of bonds joined the silica to the hafnia in 3 of 16 cells. The shift of such a cell is that of two separate faces with the oxide between them, and not of a bonded gate stack.", "check_against_measurements": "This method missed its check: for six elements, differences between mean shifts were 0.32 V off, where 0.25 was allowed and predicting no change gives 0.44. That supports a large change's direction, and not its size. The other quantities are unchecked. No measured shift was compared for P. Measured with Sr alone, in other stacks: the most negative of five caps of unknown dose (Kirsch et al., Applied Physics Letters, 2008), whose shifts were 0.25 to 0.6 V in size (Sivasubramani et al., VLSI Symposium 2007).", "limits": "There is no silicon channel, gate metal or fixed charge, and the layer was put at the interface by hand. The potentials have no explicit long-range electrostatics. PET-MAD's energies favour large dipoles more than r²SCAN's do, so it probably exaggerates differences between layers. The slab's free faces can set its gap. The melt's height is fixed by an assumed volume for each oxide, which the added thickness mostly repeats.", "note": "This is one small glass. Its step scatters from glass to glass by 0.6 to 1.2 V, depending on the layer, so only the mean of many is a prediction. A state's shares are as the DFT code divides it among the atoms, and another division would give other shares.", "zero_of_the_shifts": "The blank only adds HfO₂ to HfO₂, which should shift nothing, yet its vacuum step lies 0.26 ± 0.05 V from that of the stack with no layer, for an unknown cause. So the zero of these shifts is unsure by about that much, and those from the blank were mostly more negative than the measured ones.", "threshold_shift_of_all_cells_V": {"mean": -0.526, "standard_error": 0.096, "cells": 126, "mean_from_the_stack_with_no_layer": -0.262}, "r2SCAN": {"vacuum_step_hafnia_less_silica_eV": 0.187, "slab_gap_eV": 3.793, "highest_filled_state_shares": {"Si": 0.0, "O": 0.96, "Hf": 0.04, "P": 0.0, "Sr": 0.0}, "lowest_empty_state_shares": {"Si": 0.01, "O": 0.42, "Hf": 0.53, "P": 0.01, "Sr": 0.03}, "threshold_shift_V": -1.803, "largest_force_left_eV_per_angstrom": 0.076, "dopants": {"P": {"effective_coordination_number": 3.88, "oxygen_bond_angstrom": 1.534, "share_of_its_oxygens_on_Si": 0.23, "share_of_its_oxygens_on_Hf": 0.55}, "Sr": {"effective_coordination_number": 4.82, "oxygen_bond_angstrom": 2.477, "share_of_its_oxygens_on_Si": 0.1, "share_of_its_oxygens_on_Hf": 0.7}}, "Si_O_Si_bridges": 44, "oxygens_on_one_Si": 8, "O_O_bonds": 0}, "structure_from_the_learned_potentials": {"cell_angstrom": [10.5, 10.5, 30.0], "elements": "Si O Si O O O O O O Si O O O O Si Si O Si O Si O O O O Si O Si Si O O Si O O Si Si Si O O O Si O Si O O O Si Si Si Si O O O O O O O O O O O Si Si O O Si O O Si O O O O Hf O O O O O O O O O O O Hf Hf Hf O Hf O O O O O Hf Hf O O Hf O Hf O O O Hf O O O O Hf Hf O O Hf O O O O Hf Hf O O Hf Hf O O Hf O O Hf O O O Hf Hf O O O Hf O Hf O Hf O O P O O P P O Sr P O O O O O O P O O O P Sr O O O O", "tags": "1110101011001010111000011000011000001001101011011110011011100010000111001111212221121112122211122121222212112221222121112112111221111221122122221111111111111111111111111", "positions_angstrom": [[5.312, 8.229, 12.708], [0.203, 0.65, 10.372], [3.314, 9.587, 11.252], [9.895, 1.526, 6.175], [6.901, 1.93, 12.269], [2.95, 8.216, 5.453], [3.876, 8.952, 12.631], [3.954, 6.67, 8.878], [8.958, 10.048, 12.179], [0.949, 9.503, 14.314], [7.539, 0.433, 5.407], [5.524, 9.154, 5.378], [2.005, 8.684, 10.898], [8.316, 4.594, 7.819], [7.727, 9.407, 11.391], [4.426, 3.384, 8.701], [10.266, 5.963, 14.103], [7.308, 4.288, 9.065], [0.476, 6.729, 11.85], [0.412, 2.685, 6.718], [1.203, 8.597, 7.364], [1.874, 0.763, 8.342], [1.94, 2.366, 6.302], [7.268, 5.524, 10.105], [6.777, 6.955, 10.521], [10.326, 4.081, 6.153], [7.068, 9.426, 5.848], [8.041, 10.284, 8.448], [0.317, 2.795, 8.347], [6.226, 7.698, 9.204], [10.152, 0.63, 11.924], [9.375, 7.399, 7.398], [2.1, 6.208, 6.947], [9.219, 7.242, 5.781], [4.06, 9.236, 6.108], [2.875, 1.327, 7.152], [0.746, 0.014, 13.015], [3.12, 4.274, 8.372], [8.546, 5.795, 5.456], [8.047, 2.868, 11.751], [6.428, 9.401, 12.396], [1.636, 7.568, 6.174], [8.003, 7.832, 11.11], [5.764, 4.244, 8.348], [9.529, 2.104, 12.107], [3.209, 2.317, 11.162], [8.265, 1.59, 6.284], [4.696, 8.1, 8.959], [1.084, 7.422, 10.496], [4.425, 2.891, 10.264], [7.57, 10.183, 9.978], [0.289, 7.352, 5.248], [3.415, 0.221, 6.109], [8.22, 4.243, 12.65], [4.364, 9.192, 10.11], [9.588, 9.929, 8.112], [7.878, 3.156, 10.101], [1.834, 2.615, 10.387], [6.21, 4.842, 14.668], [7.849, 1.303, 7.862], [10.303, 8.498, 8.162], [2.657, 5.803, 8.422], [1.622, 6.173, 9.625], [7.112, 9.356, 7.48], [8.732, 4.411, 6.275], [4.313, 8.902, 7.659], [8.168, 8.371, 5.247], [0.975, 1.689, 9.365], [3.242, 0.706, 11.423], [10.364, 8.061, 9.699], [4.19, 2.051, 7.798], [7.878, 3.098, 5.782], [2.447, 5.214, 20.479], [5.739, 8.14, 19.109], [0.626, 5.688, 21.117], [0.237, 10.024, 17.311], [0.758, 4.25, 24.752], [7.686, 0.258, 21.113], [4.26, 4.25, 24.752], [0.759, 9.499, 24.753], [9.511, 1.841, 22.743], [4.167, 9.88, 21.05], [10.026, 9.193, 15.069], [7.759, 9.498, 24.752], [7.705, 1.674, 19.529], [2.184, 0.316, 17.226], [6.219, 4.65, 20.423], [4.261, 9.499, 24.752], [9.499, 6.744, 20.598], [6.01, 9.816, 22.933], [6.008, 1.843, 22.743], [9.511, 9.816, 22.932], [8.178, 8.428, 20.046], [7.974, 3.559, 20.029], [8.246, 5.288, 14.312], [2.509, 8.348, 24.323], [4.256, 7.058, 24.69], [6.63, 5.537, 18.638], [9.51, 3.099, 24.325], [1.59, 3.277, 20.173], [4.26, 5.684, 23.222], [7.762, 4.249, 24.753], [7.762, 7.057, 24.693], [4.261, 1.809, 24.7], [7.474, 7.513, 18.288], [2.509, 4.568, 22.934], [0.272, 8.294, 20.298], [8.612, 8.74, 17.13], [9.51, 4.563, 22.93], [6.01, 3.098, 24.326], [9.51, 8.348, 24.324], [7.32, 2.585, 17.682], [0.76, 7.057, 24.697], [4.261, 0.437, 23.227], [2.504, 7.094, 22.739], [4.039, 0.954, 17.097], [0.76, 1.808, 24.698], [2.565, 9.606, 18.702], [5.288, 2.293, 17.702], [9.642, 9.97, 20.576], [2.512, 1.846, 22.745], [4.375, 5.302, 21.053], [8.47, 4.341, 18.024], [2.51, 3.1, 24.327], [9.379, 0.806, 19.196], [0.95, 0.052, 21.122], [2.329, 8.993, 20.521], [6.011, 4.566, 22.935], [6.011, 7.092, 22.741], [5.986, 9.601, 20.411], [7.739, 5.859, 21.157], [6.071, 0.562, 19.04], [8.571, 4.64, 16.097], [7.761, 0.434, 23.225], [0.759, 5.686, 23.223], [7.718, 7.232, 14.49], [3.802, 4.427, 14.578], [7.76, 1.807, 24.695], [0.761, 0.436, 23.226], [9.079, 6.236, 18.673], [7.762, 5.683, 23.223], [9.513, 7.091, 22.741], [6.01, 8.349, 24.323], [2.511, 9.82, 22.936], [2.056, 10.029, 15.323], [0.889, 6.541, 13.324], [5.269, 3.139, 19.482], [6.611, 9.397, 15.29], [6.521, 7.927, 15.18], [1.333, 3.432, 18.675], [5.599, 7.0, 11.676], [7.125, 0.962, 14.36], [5.158, 3.996, 15.332], [8.774, 0.587, 16.103], [10.364, 3.738, 18.329], [5.446, 2.508, 15.326], [1.756, 2.226, 17.847], [3.173, 3.288, 12.507], [2.137, 5.543, 13.249], [9.495, 9.834, 16.46], [1.39, 7.913, 13.818], [4.845, 4.286, 16.813], [6.23, 7.245, 16.531], [2.541, 4.023, 13.728], [4.157, 6.62, 17.874], [1.464, 3.342, 14.42], [5.3, 7.597, 14.219], [2.754, 7.094, 19.843], [2.233, 4.723, 18.416]]}, "structure_after_r2SCAN": {"cell_angstrom": [10.5, 10.5, 30.0], "elements": "Si O Si O O O O O O Si O O O O Si Si O Si O Si O O O O Si O Si Si O O Si O O Si Si Si O O O Si O Si O O O Si Si Si Si O O O O O O O O O O O Si Si O O Si O O Si O O O O Hf O O O O O O O O O O O Hf Hf Hf O Hf O O O O O Hf Hf O O Hf O Hf O O O Hf O O O O Hf Hf O O Hf O O O O Hf Hf O O Hf Hf O O Hf O O Hf O O O Hf Hf O O O Hf O Hf O Hf O O P O O P P O Sr P O O O O O O P O O O P Sr O O O O", "tags": "1110101011001010111000011000011000001001101011011110011011100010000111001111212221121112122211122121222212112221222121112112111221111221122122221111111111111111111111111", "positions_angstrom": [[5.335, 8.261, 12.692], [0.198, 0.637, 10.328], [3.337, 9.586, 11.219], [9.895, 1.526, 6.175], [6.976, 1.992, 12.277], [2.95, 8.216, 5.453], [3.886, 8.952, 12.599], [3.954, 6.67, 8.878], [8.991, 10.052, 12.164], [1.096, 9.515, 14.227], [7.539, 0.433, 5.407], [5.524, 9.154, 5.378], [2.036, 8.681, 10.842], [8.316, 4.594, 7.819], [7.751, 9.416, 11.388], [4.426, 3.384, 8.701], [10.371, 6.006, 14.112], [7.312, 4.287, 9.069], [0.511, 6.746, 11.844], [0.412, 2.685, 6.718], [1.203, 8.597, 7.364], [1.874, 0.763, 8.342], [1.94, 2.366, 6.302], [7.249, 5.516, 10.111], [6.785, 6.96, 10.515], [10.326, 4.081, 6.153], [7.068, 9.426, 5.848], [8.041, 10.284, 8.448], [0.317, 2.795, 8.347], [6.242, 7.675, 9.176], [10.191, 0.621, 11.892], [9.375, 7.399, 7.398], [2.1, 6.208, 6.947], [9.219, 7.242, 5.781], [4.06, 9.236, 6.108], [2.875, 1.327, 7.152], [0.827, -0.005, 12.916], [3.12, 4.274, 8.372], [8.546, 5.795, 5.456], [8.128, 2.898, 11.726], [6.44, 9.431, 12.361], [1.636, 7.568, 6.174], [8.015, 7.84, 11.089], [5.764, 4.244, 8.348], [9.597, 2.105, 12.08], [3.219, 2.313, 11.157], [8.265, 1.59, 6.284], [4.714, 8.089, 8.95], [1.094, 7.425, 10.48], [4.429, 2.9, 10.259], [7.583, 10.19, 9.975], [0.289, 7.352, 5.248], [3.415, 0.221, 6.109], [8.365, 4.294, 12.564], [4.405, 9.189, 10.095], [9.588, 9.929, 8.112], [7.923, 3.159, 10.075], [1.84, 2.607, 10.386], [6.297, 4.89, 14.51], [7.849, 1.303, 7.862], [10.303, 8.498, 8.162], [2.657, 5.803, 8.422], [1.616, 6.168, 9.611], [7.112, 9.356, 7.48], [8.732, 4.411, 6.275], [4.313, 8.902, 7.659], [8.168, 8.371, 5.247], [0.979, 1.691, 9.361], [3.267, 0.7, 11.381], [10.366, 8.062, 9.695], [4.19, 2.051, 7.798], [7.878, 3.098, 5.782], [2.65, 5.232, 20.318], [5.934, 8.165, 18.993], [0.835, 5.686, 20.954], [0.455, 9.998, 17.199], [0.973, 4.267, 24.592], [7.9, 0.283, 20.953], [4.475, 4.268, 24.593], [0.974, 9.517, 24.593], [9.726, 1.858, 22.583], [4.379, 9.895, 20.908], [10.192, 9.174, 14.981], [7.975, 9.516, 24.592], [7.921, 1.663, 19.366], [2.383, 0.36, 17.088], [6.41, 4.662, 20.312], [4.476, 9.516, 24.593], [9.72, 6.755, 20.458], [6.225, 9.834, 22.773], [6.223, 1.86, 22.584], [9.726, 9.833, 22.772], [8.384, 8.431, 19.929], [8.161, 3.556, 19.858], [8.33, 5.348, 14.221], [2.724, 8.366, 24.164], [4.471, 7.076, 24.53], [6.826, 5.557, 18.521], [9.726, 3.116, 24.166], [1.819, 3.294, 19.949], [4.475, 5.701, 23.063], [7.977, 4.267, 24.594], [7.977, 7.075, 24.533], [4.476, 1.826, 24.54], [7.665, 7.524, 18.196], [2.724, 4.585, 22.774], [0.486, 8.307, 20.179], [8.794, 8.762, 17.031], [9.726, 4.58, 22.77], [6.225, 3.116, 24.166], [9.726, 8.365, 24.164], [7.492, 2.581, 17.523], [0.975, 7.074, 24.537], [4.476, 0.454, 23.067], [2.719, 7.112, 22.579], [4.247, 0.937, 16.967], [0.976, 1.826, 24.539], [2.752, 9.666, 18.577], [5.472, 2.297, 17.606], [9.856, 9.98, 20.441], [2.727, 1.864, 22.585], [4.58, 5.355, 20.89], [8.644, 4.364, 17.913], [2.725, 3.118, 24.168], [9.595, 0.809, 19.042], [1.159, 0.076, 20.961], [2.53, 9.021, 20.388], [6.226, 4.584, 22.775], [6.226, 7.109, 22.581], [6.194, 9.616, 20.293], [7.958, 5.855, 20.997], [6.264, 0.58, 18.91], [8.642, 4.652, 15.965], [7.976, 0.451, 23.066], [0.974, 5.703, 23.063], [7.804, 7.302, 14.313], [3.897, 4.462, 14.51], [7.975, 1.825, 24.535], [0.976, 0.453, 23.066], [9.276, 6.247, 18.529], [7.977, 5.7, 23.064], [9.728, 7.109, 22.581], [6.225, 8.366, 24.163], [2.726, 9.837, 22.776], [2.232, 10.093, 15.165], [0.983, 6.556, 13.301], [5.425, 3.171, 19.359], [6.758, 9.45, 15.234], [6.659, 7.985, 15.098], [1.535, 3.488, 18.463], [5.608, 7.023, 11.663], [7.306, 1.05, 14.388], [5.281, 4.038, 15.228], [9.008, 0.606, 16.013], [10.558, 3.778, 18.138], [5.551, 2.554, 15.192], [1.953, 2.294, 17.611], [3.186, 3.262, 12.503], [2.206, 5.542, 13.187], [9.695, 9.834, 16.371], [1.543, 7.914, 13.76], [5.023, 4.338, 16.707], [6.443, 7.251, 16.426], [2.611, 4.039, 13.726], [4.346, 6.65, 17.765], [1.541, 3.394, 14.459], [5.37, 7.676, 14.214], [2.929, 7.116, 19.685], [2.407, 4.79, 18.213]]}, "run_times": ["melt and quench of 2 cells with the learned potential PET-MAD, 64 runs (169 atoms): 3,320 to 8,867 s each on 4 vCPUs (AMD EPYC).", "r²SCAN relaxation, 127 runs (169 atoms): 142 to 1,340 s each on 16 vCPUs (AMD EPYC, Intel Xeon).", "HSE06 single point, 4 runs (169 atoms): 420 to 1,516 s each on 16 vCPUs (AMD EPYC, Intel Xeon)."]}